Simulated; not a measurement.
{"formula": "TaMnCoRu", "space_group": "F-43m", "property": "Mössbauer parameters", "of": {"nucleus": "99Ru"}, "method": {"name": "r²SCAN", "program": "dft", "known_error": "In our tests its isomer shifts missed 11 measured ones by 0.06 mm/s on average, of a range of 1.9."}, "notes": ["The parameters are for atoms at rest. Velocities are for the γ ray of 89.4 keV.", "The hyperfine field rests on the calculated magnetic order, leaves out its orbital and dipolar parts, which can be as large, and isn't given as a value. In our tests on two oxides, with parallel spins, it was 0.9 and 2.9 times the measured one.", "The isomer shift is against Ru metal, from the density at the nucleus by a straight line that is fitted to the measured shifts of 11 sites. Four of those are complex ions, which we calculated in salts of our own choice.", "The values leave out spin–orbit coupling.", "The remaining notes are on the crystal's structure and ground state.", "r²SCAN puts the magnetic metals Cr, Fe and Co too low in energy beside many of their compounds, so one that has been made can seem unstable, most of all where that element is among its competing phases.", "r²SCAN can give a metal moments that are too large, or that the real one lacks, and can choose the wrong order."], "values": {"sites": {"Ru": {"isomer_shift_mm_per_s": 0.04, "quadrupole_coupling_mm_per_s": 0, "contact_hyperfine_field_T": null}}}, "structure": {"cell": {"a": 6.082}, "sites": [["Ta", "4a", 0, 0, 0], ["Mn", "4b", 0.5, 0.5, 0.5], ["Co", "4c", 0.25, 0.25, 0.25], ["Ru", "4d", 0.75, 0.75, 0.75]], "relaxed_in": "r²SCAN", "starting_structure": "a calculated one from the Alexandria database"}, "ground_state": {"method": "r²SCAN", "program": "dft", "energy_above_hull_meV_per_atom": 28, "magnetic_order": "ferromagnetic"}, "notes_on_the_results": {"notes": ["At Ru the calculation gives a contact hyperfine field of −27.4 T, counted as positive along the crystal's net spin moment.", "By Löwdin's projections, Ru's d orbitals hold 7.49 electrons. These counts move charge from anions to cations, so they compare only between sites with like neighbours, and to about 0.03 electron."]}, "run_times": {"this_property": ["r²SCAN single point with electric field gradients (4 atoms, 26×26×26 k-mesh, spin-polarised): 53 s on 16 vCPUs (AMD EPYC).", "r²SCAN single point with electric field gradients (4 atoms, 19×19×19 k-mesh, spin-polarised): 57 s on 4 vCPUs (AMD EPYC).", "r²SCAN single point (4 atoms, 16×16×16 k-mesh, spin-polarised): 48 s on 4 vCPUs (AMD EPYC).", "Together these used 21 vCPU-minutes."]}}